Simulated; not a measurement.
{"series": "Reduction of V(IV) with 1 × chloride, at a net charge of q, to V(III), with a proton for each electron", "what_changes": "the net charge q, by protons", "about": "These values are gathered from the members' own records, and the series may have further members that aren't given here. A pair of members is compared in the methods that have both. The methods disagree on it if two put it in opposite orders, each by more than any stated margin, and it's otherwise too close to tell if one is within that margin. Signs are counted likewise. A percentage is null where the mean size is within the margin. Agreement between methods doesn't show that they're right.", "quantities": [{"quantity": "standard potential against the hydrogen electrode, in V, with 12 outer waters", "methods_and_checks": ["Single points in def2-TZVPD and SMD water, with any CCSD(T) in a local approximation (DLPNO) and near its basis limit, on B3LYP-D4's structures and vibrations of the lowest forms that a learned potential proposed, at 25 °C. Any CCSD(T) has ωB97M-V's outer waters. All methods share their arrangements, which scatter by about 6 kJ/mol a solute, so small differences between members may be chance. Against 76 potentials that were measured, or follow from measured constants, ωB97M-V's values with 12 outer waters were 0.20 V off on average (34% of their mean size), with a mean error of +0.12. The other methods' average misses were: PBE0-D3(BJ) 0.19, r²SCAN-D4 0.31, CCSD(T) 0.08 (on 12). Between like-charged cases that differ only in the ion or the ligand, the 104 changes were off by 35% of their measured mean size, and 96% of the 83 of 0.2 V or more had the right sign. Within one oxidation state, the 46 changes were off by 14% of their measured mean size, and 100% of the 35 of 0.2 V or more had the right sign. The check of ωB97M-V, whose marks were 0.3 V, 50% and 85%, was passed."], "members": [{"member": "q = +1", "note": "[VOCl(H₂O)₄]⁺ + H⁺ + e⁻ ⇌ [VCl(OH)(H₂O)₄]⁺.", "ωB97M-V": 0.79, "PBE0-D3(BJ)": 0.7, "r²SCAN-D4": 0.25}, {"member": "q = 0", "note": "[VOCl(OH)(H₂O)₂] + H₂O + H⁺ + e⁻ ⇌ [VCl(OH)₂(H₂O)₃].", "ωB97M-V": 0.58, "PBE0-D3(BJ)": 0.34, "r²SCAN-D4": 0.0}], "agreement": {"margin": 0.05, "all methods": {"on_each_member's_sign": {"agree": 1, "disagree": 0, "too_close_to_tell": 1}, "on_each_pair's_order": {"agree": 1, "disagree": 0}}, "PBE0-D3(BJ) against ωB97M-V": {"on_each_member's_sign": {"agree": 2, "disagree": 0}, "on_each_pair's_order": {"agree": 1, "disagree": 0}, "mean_difference": -0.165, "mean_absolute_difference_as_percent_of_the_mean_size": 24.1, "mean_absolute_difference_in_changes_between_members_as_percent_of_their_mean_size": 71.4}, "r²SCAN-D4 against ωB97M-V": {"on_each_member's_sign": {"agree": 1, "disagree": 0, "too_close_to_tell": 1}, "on_each_pair's_order": {"agree": 1, "disagree": 0}, "mean_difference": -0.56, "mean_absolute_difference_as_percent_of_the_mean_size": 81.8, "mean_absolute_difference_in_changes_between_members_as_percent_of_their_mean_size": 19.0}}}, {"quantity": "standard potential against the hydrogen electrode, in V, with no outer waters", "methods_and_checks": ["Single points in def2-TZVPD and SMD water, with any CCSD(T) in a local approximation (DLPNO) and near its basis limit, on B3LYP-D4's structures and vibrations of the lowest forms that a learned potential proposed, at 25 °C. Each species' form was chosen by ωB97M-V, allowing for outer waters, and so needn't be its lowest without them, or in another method. Against 76 potentials that were measured, or follow from measured constants, ωB97M-V's values with no outer waters were 0.47 V off on average (83% of their mean size), with a mean error of +0.43. The other methods' average misses were: PBE0-D3(BJ) 0.36, r²SCAN-D4 0.27, LC-ωPBE-D3(BJ) 0.44, CCSD(T) 0.29 (on 12). Between like-charged cases that differ only in the ion or the ligand, the 104 changes were off by 29% of their measured mean size, and 99% of the 83 of 0.2 V or more had the right sign. Within one oxidation state, the 46 changes were off by 18% of their measured mean size, and 100% of the 35 of 0.2 V or more had the right sign. The check of ωB97M-V, whose marks were 0.3 V, 50% and 85%, was missed."], "members": [{"member": "q = +1", "note": "[VOCl(H₂O)₄]⁺ + H⁺ + e⁻ ⇌ [VCl(OH)(H₂O)₄]⁺.", "ωB97M-V": 0.58, "PBE0-D3(BJ)": 0.49, "r²SCAN-D4": 0.06, "LC-ωPBE-D3(BJ)": 0.54}, {"member": "q = 0", "note": "[VOCl(OH)(H₂O)₂] + H₂O + H⁺ + e⁻ ⇌ [VCl(OH)₂(H₂O)₃].", "ωB97M-V": 0.5, "PBE0-D3(BJ)": 0.34, "r²SCAN-D4": -0.05, "LC-ωPBE-D3(BJ)": 0.44}], "agreement": {"margin": 0.05, "all methods": {"on_each_member's_sign": {"agree": 1, "disagree": 0, "too_close_to_tell": 1}, "on_each_pair's_order": {"agree": 1, "disagree": 0}}, "PBE0-D3(BJ) against ωB97M-V": {"on_each_member's_sign": {"agree": 2, "disagree": 0}, "on_each_pair's_order": {"agree": 1, "disagree": 0}, "mean_difference": -0.125, "mean_absolute_difference_as_percent_of_the_mean_size": 23.1, "mean_absolute_difference_in_changes_between_members_as_percent_of_their_mean_size": 87.5}, "r²SCAN-D4 against ωB97M-V": {"on_each_member's_sign": {"agree": 1, "disagree": 0, "too_close_to_tell": 1}, "on_each_pair's_order": {"agree": 1, "disagree": 0}, "mean_difference": -0.535, "mean_absolute_difference_as_percent_of_the_mean_size": 99.1, "mean_absolute_difference_in_changes_between_members_as_percent_of_their_mean_size": 37.5}, "LC-ωPBE-D3(BJ) against ωB97M-V": {"on_each_member's_sign": {"agree": 2, "disagree": 0}, "on_each_pair's_order": {"agree": 1, "disagree": 0}, "mean_difference": -0.05, "mean_absolute_difference_as_percent_of_the_mean_size": 9.3, "mean_absolute_difference_in_changes_between_members_as_percent_of_their_mean_size": 25.0}}}]}